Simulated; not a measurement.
{"formula": "Y2V4Si3C3", "space_group": "C2/c", "property": "magnetic ground state among collinear orders", "method": {"name": "r²SCAN", "program": "dft", "known_error": "On metals of V to Ni other than oxides and halides in our tests, it told rightly whether a magnet has a net moment or is an antiferromagnet in 82 of 96, made strong magnets' net moments 14% too large on average, and gave moments to 13 of 22 that have no magnetic order. Its competing phases and elements may have used any of our builds. Put on one zero, their energies agreed within 0.13 meV per atom in nine of ten, but about one magnetic run in fifty ended in another state."}, "notes": ["The moments are spins alone, and a site's is that within a sphere whose radius is about 0.4 of its atom's shortest bond.", "A label such as V1 counts that element's sites, in the structure's order.", "The polarisation is averaged over about 0.1 eV.", "Moments that are too large can reverse the polarisation's sign, as they do in iron.", "In our tests r²SCAN made most magnetic metals' net moments too large, a few by over half. A weak moment can be several times too large, and even a large one may not be real."], "caution": "Some of these results are doubtful; see the notes after them.", "values": {"magnetic_order": "ferromagnetic", "kind_of_order_is_decided_in_this_method": false, "net_moment_μB_per_formula_unit": 0.58, "magnetisation_T": 0.042, "site_moments_μB": {"V1": 0.09, "V2": 0.13}, "spin_polarisation_at_fermi_level_percent": 2, "list_of_orders": [{"order": "parallel spins", "energy_meV_per_magnetic_atom": 0}, {"order": "no moments", "energy_meV_per_magnetic_atom": 0.6}]}, "structure": {"cell": {"a": 9.227, "b": 5.307, "c": 13.355, "beta": 103.72}, "sites": [["Y", "8f", 0.0379, 0.0796, 0.8791], ["V", "8f", 0.1111, 0.4046, 0.0783], ["V", "8f", 0.2284, 0.424, 0.4216], ["Si", "4e", 0, 0.4234, 0.25], ["Si", "8f", 0.2478, 0.161, 0.2515], ["C", "4c", 0.25, 0.25, 0], ["C", "8f", 0.0897, 0.2691, 0.5]], "relaxed_in": "r²SCAN", "starting_structure": "a calculated one from the Open Quantum Materials Database"}, "ground_state": {"method": "r²SCAN", "program": "dft", "energy_above_hull_meV_per_atom": 103}, "notes_on_the_results": {"notes": ["By their coarse meshes of k-points, the list's energies can be several meV off.", "The magnetic order is undecided, since the lowest states are too close to rank with confidence. One of them has no moments, and the values are for another. DFT often gives a metal weak moments that the real one lacks, so this one's may not be real.", "This is the lowest state found from nine collinear starts. The list's distances and energies, per V, are from rougher runs with fewer k-points, on the structure relaxed from parallel spins. With the full k-points, and relaxed only where that promised a gain, the best other state lies 0.5 meV per V higher."]}}